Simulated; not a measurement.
{"formula": "C19H24Cl2N2O9", "space_group": "P1", "property": "spin–orbit splittings at the band edges", "method": {"name": "r²SCAN with spin–orbit coupling", "program": "dft", "known_error": "In our tests on 11 semiconductors with no atom heavier than tellurium, r²SCAN's split-off energies were typically 5% under the measured ones (in Carrier and Wei, arXiv:cond-mat/0403409), while its gaps are usually too narrow, and its spin splittings have had only one test against measurement (Sakano et al., arXiv:1205.3005)."}, "notes": ["The bands, and so the gap, were made self-consistent with spin–orbit coupling, with no atom moved.", "Coordinates of k are in the reciprocal axes of the conventional cell.", "The remaining notes are on the crystal's structure and ground state.", "In a crystal of molecules, the gap in r²SCAN+rVV10 was typically 35 to 45% narrower than by G₀W₀ in our tests."], "values": {"r²SCAN_gap_without_the_coupling_eV": 3.01, "r²SCAN_gap_with_the_coupling_eV": 3.01, "valence_top_at": "zone-boundary point k = (0.5, 0, 0.5)", "conduction_bottom_at": "zone-boundary point k = (0, 0.5, 0.5)", "valence_spin_splitting_meV": 0, "valence_spin_splitting_coefficient_α_eV_Å": "under 0.05", "conduction_spin_splitting_meV": 0, "conduction_spin_splitting_coefficient_α_eV_Å": "under 0.05"}, "structure": {"cell": {"a": 6.326, "b": 7.658, "c": 11.16, "alpha": 88.3, "beta": 76.46, "gamma": 83.81}, "sites": [["C", "1a", 0, 0, 0], ["C", "1a", -0.0044, 0.1447, 0.9224], ["C", "1a", 0.0781, 0.0919, 0.4878], ["C", "1a", 0.2319, 0.9988, 0.4057], ["C", "1a", 0.3636, 0.6786, 0.3595], ["C", "1a", 0.3694, 0.8409, 0.4375], ["C", "1a", 0.4469, 0.7851, 0.8259], ["C", "1a", 0.446, 0.9384, 0.7531], ["C", "1a", 0.581, 0.7599, 0.9066], ["C", "1a", 0.5825, 0.0641, 0.7591], ["C", "1a", 0.611, 0.8739, 0.4214], ["C", "1a", 0.6658, 0.7793, 0.2034], ["C", "1a", 0.7132, 0.9183, 0.2871], ["C", "1a", 0.7227, 0.8861, 0.9169], ["C", "1a", 0.7225, 0.0373, 0.84], ["C", "1a", 0.7375, 0.5602, 0.3665], ["C", "1a", 0.7351, 0.7062, 0.4583], ["C", "1a", 0.8567, 0.7245, 0.0933], ["C", "1a", 0.863, 0.872, 0.9996], ["H", "1a", -0.0116, 0.2099, 0.4617], ["H", "1a", 0.038, 0.0533, 0.5842], ["H", "1a", 0.112, 0.9898, 0.0601], ["H", "1a", 0.0967, 0.2505, 0.9202], ["H", "1a", 0.1455, 0.6013, 0.083], ["H", "1a", 0.2652, 0.0402, 0.3096], ["H", "1a", 0.2572, 0.7044, 0.2955], ["H", "1a", 0.3133, 0.5663, 0.4173], ["H", "1a", 0.3058, 0.8068, 0.5338], ["H", "1a", 0.34, 0.6864, 0.8191], ["H", "1a", 0.3351, 0.9574, 0.692], ["H", "1a", 0.5251, 0.8272, 0.166], ["H", "1a", 0.58, 0.6403, 0.9608], ["H", "1a", 0.5829, 0.5226, 0.2261], ["H", "1a", 0.5822, 0.1835, 0.7042], ["H", "1a", 0.6209, 0.982, 0.4809], ["H", "1a", 0.6485, 0.0477, 0.2605], ["H", "1a", 0.6583, 0.6666, 0.5517], ["H", "1a", 0.6717, 0.4431, 0.412], ["H", "1a", 0.8249, 0.6045, 0.0528], ["H", "1a", 0.8594, 0.2689, 0.7904], ["H", "1a", 0.8892, 0.919, 0.2758], ["H", "1a", 0.8985, 0.5238, 0.3077], ["H", "1a", 0.9016, 0.7305, 0.4586], ["O", "1a", 0.0064, 0.7233, 0.6738], ["O", "1a", 0.0538, 0.6955, 0.1328], ["O", "1a", 0.0437, 0.5206, 0.8342], ["O", "1a", 0.2583, 0.3579, 0.2326], ["O", "1a", 0.2685, 0.4742, 0.6333], ["O", "1a", 0.3137, 0.4037, 0.0166], ["O", "1a", 0.4064, 0.1224, 0.0943], ["O", "1a", 0.6169, 0.3553, 0.1088], ["O", "1a", 0.8897, 0.439, 0.6733], ["N", "1a", 0.5893, 0.6244, 0.2832], ["N", "1a", 0.8601, 0.1602, 0.8473], ["Cl", "1a", 0.0538, 0.5406, 0.7031], ["Cl", "1a", 0.3967, 0.3083, 0.1138]], "relaxed_in": "r²SCAN+rVV10", "starting_structure": "a measured one from the Crystallography Open Database"}, "ground_state": {"method": "r²SCAN+rVV10", "program": "dft", "energy_above_hull_meV_per_atom": 503, "magnetic_order": "none"}, "notes_on_the_results": {"notes": ["Without the coupling, neither edge is a threefold level that lies clear of the other bands, so no split-off energy is given.", "Spins at the valence edge: the band's two branches lie within 1 meV of each other. Near the zone-boundary point k = (0.5, 0, 0.5) they have no splitting that is linear in k, or one with a coefficient under 0.05 eV Å.", "Spins at the conduction edge: the band's two branches lie within 1 meV of each other. Near the zone-boundary point k = (0, 0.5, 0.5) they have no splitting that is linear in k, or one with a coefficient under 0.05 eV Å.", "The remaining notes are on the crystal's structure and ground state.", "Its volume ends 7% smaller than in the measured structure from which it began. The calculation leaves out thermal and zero-point expansion."]}, "run_times": {"this_property": ["r²SCAN single point, 2 runs (56 atoms): 12 s (24 k-points) and 25 s (84 k-points) on 16 vCPUs (AMD EPYC).", "r²SCAN single point with band energies, 2 runs (56 atoms, 24 k-points): 52 s (bands at 78 k-points) and 1.7 min (bands at 105 k-points) on 16 vCPUs (Intel Xeon).", "r²SCAN+SOC single point with band energies (56 atoms, 24 k-points, with a search for the band edges over many further k-points): 1.8 min on 16 vCPUs (AMD EPYC).", "Together these used 79 vCPU-minutes."]}}